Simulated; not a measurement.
{"formula": "C3H7O8Yb", "space_group": "P-1", "property": "band gap and magnetic moments under pressure", "method": {"name": "r²SCAN+rVV10, from cells of slightly less and more volume with the shape and atoms relaxed, at 0 K", "program": "dft", "known_error": "In our tests of r²SCAN on nine mostly stiff crystals without moments, the gap's dE/d ln V was on average 1.0 eV from the measured one and its dE/dP 7 meV per GPa, though a soft crystal's error per GPa can be many times that, and those tests say nothing of a magnet's slopes."}, "notes": ["Its molecules, chains or layers are only weakly bound to one another, so the modulus, and any slope per GPa, is rough.", "The slopes leave out spin–orbit coupling, which can change them.", "The remaining notes are on the crystal's structure and ground state.", "r²SCAN binds trivalent Yb too weakly, by about 0.6 eV for each Yb atom beyond its usual error, and divalent YbCl₂ by 0.4, in our tests against measurement. It also puts Yb's filled 4f levels too high, which narrows the gap of a compound of divalent Yb or closes it.", "Beside the open 4f shell of trivalent Ce, Eu or Yb, the gap in r²SCAN+rVV10 usually opens at the 4f levels, and was 4 to 8 times too narrow in our tests on five oxides.", "With spin–orbit coupling a gap in r²SCAN+rVV10 is usually too narrow, so it needn't be nearer the real one than the gap without.", "r²SCAN+rVV10 can choose the wrong magnetic order, or give one to a crystal that really has none."], "caution": "Some of these results are doubtful; see the notes after them.", "structure": {"cell": {"a": 6.468, "b": 6.404, "c": 9.266, "alpha": 72.61, "beta": 87.35, "gamma": 81.76}, "sites": [["Yb", "2i", 0.2453, 0.2473, 0.25], ["H", "2i", 0.0934, 0.7002, 0.0748], ["H", "2i", 0.0975, 0.203, 0.5521], ["H", "2i", 0.236, 0.8687, 0.7892], ["H", "2i", 0.3012, 0.6179, 0.4358], ["H", "2i", 0.3043, 0.2176, 0.8398], ["H", "2i", 0.3432, 0.6755, 0.0757], ["H", "2i", 0.3438, 0.208, 0.5619], ["C", "2i", 0.2582, 0.7279, 0.7419], ["C", "2i", 0.2834, 0.7951, 0.3765], ["C", "2i", 0.2941, 0.214, 0.9589], ["O", "2i", 0.0997, 0.6415, 0.7299], ["O", "2i", 0.1043, 0.9067, 0.3584], ["O", "2i", 0.1232, 0.1901, 0.0301], ["O", "2i", 0.2197, 0.612, 0.1289], ["O", "2i", 0.2233, 0.2501, 0.4927], ["O", "2i", 0.4395, 0.6642, 0.7038], ["O", "2i", 0.4428, 0.89, 0.3282], ["O", "2i", 0.4523, 0.2367, 0.0242]], "relaxed_in": "r²SCAN+rVV10", "starting_structure": "a calculated one from the Materials Project"}, "values": {"gap_slope_with_pressure_meV_per_GPa": 7.5, "gap_slope_with_log_volume_eV": -0.15, "least_direct_gap_slope_with_log_volume_eV": -0.19, "log_moment_slope_with_log_volume": 0.01, "hydrostatic_bulk_modulus_GPa": 20.5}, "ground_state": {"method": "r²SCAN+rVV10", "program": "dft", "energy_above_hull_meV_per_atom": 82, "band_gap_eV": 1.01, "band_gap_with_spin_orbit_eV": 0.8, "magnetic_order": "ferromagnetic", "kind_of_order_is_decided_in_this_method": false}, "notes_on_the_results": {"notes": ["With 2% less and more volume (steps of 0.02 in ln V), and the shape and atoms relaxed, in the same magnetic order, the pressure changes by +0.45 and −0.37 GPa, which is a bulk modulus of 20.5 GPa. Each 1% of volume changes a by 0.06%, b by 0.57% and c by 0.49%, and the angles too.", "The r²SCAN+rVV10 gap changes by +3 meV when squeezed and by −3 meV when stretched, so dE/d ln V is −0.15 eV and dE/dP is 7.5 meV per GPa.", "The least direct gap changes by +4 meV when squeezed and by −4 meV when stretched, so its dE/d ln V is −0.19 eV and its dE/dP is 9.3 meV per GPa.", "The integral of the spin density's size, which is 0.05 μB per atom, changes by −0.02% when squeezed and by +0.02% when stretched, so d ln m/d ln V is 0.01. The net moment doesn't change.", "A slope of under 1 eV in the volume is within the method's error, so even its sign is unsure.", "The remaining notes are on the crystal's structure and ground state.", "The magnetic order is undecided, since the lowest states are too close to rank with confidence."]}, "run_times": {"this_property": ["r²SCAN+rVV10 relaxation in a fixed cell, 11 runs (38 atoms, 120 k-points, spin-polarised): from 3.0 min (1 step) to 22 min (12 steps) on 16 vCPUs (AMD EPYC), summing to 2.0 h.", "r²SCAN+rVV10 single point with band energies, 3 runs (38 atoms, 120 k-points, bands at 87 k-points, spin-polarised): 34 to 53 s each on 16 vCPUs (AMD EPYC), summing to 2.1 min.", "Together these used 32 vCPU-hours."]}}